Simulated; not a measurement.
{"material": "amorphous SiO₂/largely crystalline HfO₂ with an oxide layer of 75% Dy and 25% Ta", "family": "dipole layers between amorphous silica and largely crystalline hafnia", "design": {"dopant": "Dy", "codopant": "Ta", "share": 25}, "added_cations_1e14_per_cm2": {"Dy": 5.44, "Ta": 1.81}, "method": "Learned potentials made this structure. NEP89 quenched the two films, and PET-MAD relaxed them, and then, with every mass set to 25 u, melted the middle of the stack at 5000 K, held it at 3200 K for 4.5 ps, cooled it to 1400 K in 9 ps and then to 100 K, and relaxed it. r²SCAN in our DFT code at 500 eV (PAW, Γ point, dipole correction) then relaxed it for up to 12 steps, towards 0.12 eV/Å. Atoms tagged 0 stayed where the potentials put them, and those tagged 2 moved as one body. The undoped stacks' and crystalline oxides' values were calculated beforehand in our DFT code, with the same PAW files. A threshold shift is the vacuum step of a blank, which is the same stack with a layer of HfO₂, less this stack's. The learned potential is poor for open 4f shells, so it melted Y in place of Dy, and only the DFT relaxation tells the two apart. There Dy is trivalent, with its 4f electrons held in the core, so their levels are left out of the gap.", "check_against_measurements": "This method missed its check: for six elements, differences between mean shifts were 0.32 V off, where 0.25 was allowed and predicting no change gives 0.44. That supports a large change's direction, and not its size. The other quantities are unchecked. Measured with Dy alone, in other stacks: about −0.25 V from a 1 nm cap, of which an unknown share reached the interface (Van Elshocht et al., Journal of Vacuum Science and Technology B 27, 209, 2009).", "limits": "There is no silicon channel, gate metal or fixed charge, and the layer was put at the interface by hand. The potentials have no explicit long-range electrostatics. PET-MAD's energies favour large dipoles more than r²SCAN's do, so it probably exaggerates differences between layers. The slab's free faces can set its gap. The melt's height is fixed by an assumed volume for each oxide, which the added thickness mostly repeats.", "note": "This is one small glass. Its step scatters from glass to glass by 0.6 to 1.2 V, depending on the layer, so only the mean of many is a prediction. A state's shares are as our DFT code divides it among the atoms, and another division would give other shares.", "caution": "Some of these results are doubtful; see the notes after them.", "zero_of_the_shifts": "The blank only adds HfO₂ to HfO₂, which should shift nothing, yet its vacuum step lies 0.26 ± 0.05 V from that of the stack with no layer, for an unknown cause. So the zero of these shifts is unsure by about that much, and those from the blank were mostly more negative than the measured ones.", "threshold_shift_of_all_cells_V": {"mean": -0.302, "standard_error": 0.072, "cells": 127, "mean_from_the_stack_with_no_layer": -0.039}, "r2SCAN": {"vacuum_step_hafnia_less_silica_eV": -0.538, "slab_gap_eV": 4.235, "highest_filled_state_shares": {"O": 0.95, "Si": 0.02, "Hf": 0.01, "Dy": 0.02, "Ta": 0.0}, "lowest_empty_state_shares": {"O": 0.61, "Si": 0.11, "Hf": 0.08, "Dy": 0.11, "Ta": 0.1}, "threshold_shift_V": -1.022, "largest_force_left_eV_per_angstrom": 0.045, "dopants": {"Dy": {"effective_coordination_number": 4.75, "oxygen_bond_angstrom": 2.217, "share_of_its_oxygens_on_Si": 0.3, "share_of_its_oxygens_on_Hf": 0.48}, "Ta": {"effective_coordination_number": 4.08, "oxygen_bond_angstrom": 1.879, "share_of_its_oxygens_on_Si": 0.11, "share_of_its_oxygens_on_Hf": 0.56}}, "Si_O_Si_bridges": 45, "oxygens_on_one_Si": 6, "O_O_bonds": 0}, "structure_from_the_learned_potentials": {"cell_angstrom": [10.5, 10.5, 29.0], "elements": "O O Si O O O O Si Si O O Si O O O Si O O Si Si Si O O Si O O O Si O O Si Si O O O O O Si Si O O O Si Si O O Si O O Si O O O O O O O O O Si O Si Si O O O O Si Si O O Si O Hf O Hf O Hf Hf O O Hf Hf O O O O Hf O O O O O O O Hf O Hf O Hf O Hf O O Hf O O Hf O O O Hf O Hf O O O O O Hf O O O Hf O O O O Hf Hf O Hf Hf Hf O O O Hf O O O O O Hf O Dy Ta O O O O O O O O Dy O O Dy Ta Dy O O Dy Dy O", "tags": "0111010001010011100100100000110011000100101011101110101000011010111101111122111211212222112221121111121221112222222211111211121212211212222112221111111111111111111111", "positions_angstrom": [[2.293, 9.936, 7.038], [7.573, 0.694, 10.15], [5.786, 6.517, 12.25], [2.892, 5.336, 10.694], [10.026, 10.475, 7.243], [9.703, 5.731, 11.865], [7.614, 9.796, 5.934], [3.198, 8.731, 6.444], [0.568, 2.601, 8.511], [3.485, 1.474, 12.222], [9.346, 1.275, 5.146], [3.854, 10.478, 11.584], [1.461, 1.271, 8.519], [9.196, 4.045, 5.278], [5.857, 2.623, 11.586], [6.896, 6.148, 9.545], [6.499, 7.479, 13.289], [6.15, 9.936, 8.09], [1.002, 10.329, 7.937], [6.976, 3.799, 11.374], [3.392, 6.002, 7.32], [3.493, 7.612, 7.596], [6.456, 4.952, 12.488], [0.441, 7.893, 5.643], [5.853, 1.203, 6.128], [0.282, 7.858, 7.285], [1.754, 5.787, 7.386], [6.083, 5.442, 6.585], [8.326, 6.904, 9.894], [4.826, 0.207, 10.26], [0.398, 6.431, 8.095], [9.341, 2.633, 6.067], [6.995, 4.574, 9.957], [3.694, 2.999, 10.21], [2.081, 8.043, 5.371], [0.166, 2.857, 6.969], [4.703, 9.292, 5.962], [2.94, 4.244, 9.538], [6.062, 10.117, 6.473], [10.09, 9.16, 5.062], [4.041, 3.859, 12.877], [6.029, 2.026, 8.589], [2.743, 6.403, 11.879], [9.2, 10.286, 5.838], [1.005, 9.349, 9.243], [1.442, 3.79, 9.146], [1.314, 8.894, 10.749], [9.614, 5.577, 7.5], [9.912, 0.857, 11.523], [4.25, 2.807, 11.7], [9.705, 2.348, 9.375], [6.267, 6.156, 8.028], [2.435, 7.767, 11.06], [4.55, 5.86, 6.118], [2.198, 10.161, 11.394], [10.116, 6.56, 5.131], [7.469, 5.895, 5.812], [5.995, 3.833, 6.589], [8.076, 2.392, 7.046], [6.146, 0.564, 9.319], [4.673, 9.686, 12.675], [9.087, 5.544, 5.923], [8.878, 1.658, 10.615], [3.85, 4.76, 8.289], [10.358, 8.308, 11.302], [1.596, 6.055, 12.945], [5.872, 6.804, 10.645], [9.735, 6.876, 10.754], [6.465, 2.39, 7.071], [8.321, 2.947, 11.501], [0.392, 6.468, 9.664], [0.168, 5.183, 13.139], [6.411, 7.017, 19.6], [8.05, 0.472, 19.808], [4.636, 0.483, 21.928], [8.128, 1.745, 23.507], [0.966, 9.992, 18.267], [1.179, 6.062, 19.807], [2.9, 3.324, 18.771], [6.374, 2.896, 23.936], [7.694, 0.853, 14.358], [8.278, 2.052, 15.786], [9.874, 4.33, 22.405], [9.878, 9.845, 20.278], [4.636, 5.732, 21.923], [9.881, 0.454, 23.882], [1.125, 0.488, 21.924], [4.63, 6.992, 23.505], [4.616, 4.536, 18.348], [8.577, 6.968, 17.95], [9.884, 8.145, 23.934], [8.132, 8.461, 22.121], [4.633, 8.459, 22.116], [4.699, 9.854, 18.308], [9.649, 1.816, 19.553], [4.629, 1.745, 23.508], [2.876, 1.88, 20.18], [4.674, 6.007, 19.758], [1.192, 7.444, 18.277], [6.264, 3.288, 18.576], [1.079, 0.285, 14.407], [1.126, 1.745, 23.506], [4.726, 2.163, 15.042], [1.125, 3.212, 22.115], [1.128, 6.996, 23.501], [9.882, 7.112, 20.085], [6.425, 1.848, 19.929], [10.122, 3.416, 18.343], [6.385, 0.454, 23.879], [4.628, 3.206, 22.113], [2.878, 5.703, 23.867], [9.881, 9.582, 22.408], [8.124, 5.738, 21.924], [2.877, 4.326, 22.402], [8.126, 3.211, 22.117], [1.12, 5.736, 21.921], [4.443, 2.012, 18.154], [9.879, 1.012, 16.477], [6.354, 9.871, 20.336], [9.894, 8.477, 18.52], [2.89, 4.625, 20.315], [2.878, 8.143, 23.933], [2.834, 9.857, 20.166], [4.653, 0.649, 19.848], [3.007, 7.147, 19.976], [6.379, 5.703, 23.88], [1.278, 4.662, 18.311], [6.378, 8.144, 23.938], [2.87, 8.628, 18.443], [6.384, 9.578, 22.41], [8.136, 0.487, 21.926], [1.056, 0.788, 19.801], [8.175, 5.883, 19.74], [6.377, 4.33, 22.407], [2.666, 9.69, 16.482], [9.876, 2.896, 23.934], [2.878, 0.453, 23.875], [8.13, 6.992, 23.509], [2.877, 2.894, 23.932], [4.289, 7.347, 17.673], [9.914, 4.572, 20.147], [1.131, 8.462, 22.111], [9.875, 5.704, 23.877], [2.882, 9.578, 22.408], [9.526, 3.614, 16.456], [6.577, 9.661, 13.718], [0.7, 10.218, 16.153], [10.193, 8.712, 16.314], [0.543, 3.613, 12.986], [6.365, 4.567, 20.29], [7.084, 1.871, 17.317], [4.453, 5.007, 15.378], [6.617, 6.8, 16.146], [8.002, 4.384, 18.31], [5.627, 9.323, 15.625], [4.465, 0.478, 16.416], [1.301, 2.162, 18.218], [8.196, 9.686, 18.285], [8.449, 5.574, 16.019], [5.299, 3.764, 14.417], [4.72, 7.182, 15.462], [9.875, 5.645, 14.44], [4.186, 6.567, 12.672], [6.521, 8.296, 17.807], [1.037, 1.54, 12.698], [7.123, 3.792, 15.065]]}, "structure_after_r2SCAN": {"cell_angstrom": [10.5, 10.5, 29.0], "elements": "O O Si O O O O Si Si O O Si O O O Si O O Si Si Si O O Si O O O Si O O Si Si O O O O O Si Si O O O Si Si O O Si O O Si O O O O O O O O O Si O Si Si O O O O Si Si O O Si O Hf O Hf O Hf Hf O O Hf Hf O O O O Hf O O O O O O O Hf O Hf O Hf O Hf O O Hf O O Hf O O O Hf O Hf O O O O O Hf O O O Hf O O O O Hf Hf O Hf Hf Hf O O O Hf O O O O O Hf O Dy Ta O O O O O O O O Dy O O Dy Ta Dy O O Dy Dy O", "tags": "0111010001010011100100100000110011000100101011101110101000011010111101111122111211212222112221121111121221112222222211111211121212211212222112221111111111111111111111", "positions_angstrom": [[2.293, 9.936, 7.038], [7.599, 0.681, 10.12], [5.799, 6.5, 12.183], [2.916, 5.343, 10.656], [10.026, 10.475, 7.243], [9.691, 5.737, 11.827], [7.614, 9.796, 5.934], [3.198, 8.731, 6.444], [0.568, 2.601, 8.511], [3.532, 1.447, 12.188], [9.346, 1.275, 5.146], [3.865, 10.449, 11.558], [1.461, 1.271, 8.519], [9.196, 4.045, 5.278], [5.853, 2.624, 11.451], [6.924, 6.151, 9.523], [6.583, 7.467, 13.149], [6.15, 9.936, 8.09], [1.002, 10.329, 7.937], [6.992, 3.787, 11.313], [3.392, 6.002, 7.32], [3.493, 7.612, 7.596], [6.436, 4.929, 12.415], [0.441, 7.893, 5.643], [5.853, 1.203, 6.128], [0.282, 7.858, 7.285], [1.754, 5.787, 7.386], [6.083, 5.442, 6.585], [8.326, 6.95, 9.877], [4.854, 0.189, 10.249], [0.398, 6.431, 8.095], [9.341, 2.633, 6.067], [7.08, 4.578, 9.909], [3.626, 2.946, 10.152], [2.081, 8.043, 5.371], [0.166, 2.857, 6.969], [4.703, 9.292, 5.962], [2.923, 4.237, 9.519], [6.062, 10.117, 6.473], [10.09, 9.16, 5.062], [4.021, 3.864, 12.751], [6.029, 2.026, 8.589], [2.759, 6.404, 11.845], [9.2, 10.286, 5.838], [1.005, 9.341, 9.228], [1.418, 3.811, 9.132], [1.323, 8.897, 10.734], [9.614, 5.577, 7.5], [9.956, 0.845, 11.47], [4.253, 2.781, 11.616], [9.697, 2.354, 9.354], [6.267, 6.156, 8.028], [2.45, 7.771, 11.029], [4.55, 5.86, 6.118], [2.215, 10.166, 11.346], [10.116, 6.56, 5.131], [7.469, 5.895, 5.812], [5.995, 3.833, 6.589], [8.076, 2.392, 7.046], [6.164, 0.563, 9.315], [4.652, 9.631, 12.651], [9.087, 5.544, 5.923], [8.895, 1.646, 10.6], [3.85, 4.76, 8.289], [10.373, 8.318, 11.292], [1.604, 6.061, 12.892], [5.847, 6.771, 10.58], [9.735, 6.897, 10.739], [6.465, 2.39, 7.071], [8.319, 2.919, 11.49], [0.395, 6.478, 9.658], [0.172, 5.198, 13.092], [6.363, 6.974, 19.403], [8.017, 0.433, 19.602], [4.596, 0.445, 21.712], [8.088, 1.707, 23.291], [0.92, 9.962, 18.051], [1.134, 6.016, 19.6], [2.86, 3.28, 18.562], [6.334, 2.858, 23.72], [7.647, 0.892, 14.123], [8.244, 2.039, 15.585], [9.834, 4.293, 22.189], [9.849, 9.805, 20.063], [4.595, 5.695, 21.707], [9.84, 0.416, 23.666], [1.084, 0.45, 21.708], [4.59, 6.954, 23.289], [4.577, 4.489, 18.14], [8.518, 6.948, 17.757], [9.843, 8.108, 23.718], [8.091, 8.423, 21.905], [4.592, 8.422, 21.9], [4.651, 9.813, 18.117], [9.611, 1.772, 19.331], [4.588, 1.707, 23.292], [2.834, 1.851, 19.974], [4.631, 5.964, 19.548], [1.144, 7.41, 18.086], [6.227, 3.249, 18.359], [1.126, 0.283, 14.265], [1.085, 1.708, 23.29], [4.674, 2.172, 14.918], [1.084, 3.174, 21.899], [1.087, 6.958, 23.285], [9.83, 7.074, 19.884], [6.399, 1.809, 19.707], [10.093, 3.372, 18.133], [6.344, 0.417, 23.663], [4.587, 3.169, 21.897], [2.837, 5.665, 23.651], [9.84, 9.545, 22.192], [8.083, 5.7, 21.708], [2.836, 4.288, 22.186], [8.085, 3.173, 21.901], [1.079, 5.698, 21.705], [4.409, 1.962, 17.957], [9.817, 0.953, 16.273], [6.32, 9.83, 20.109], [9.846, 8.434, 18.329], [2.846, 4.59, 20.096], [2.838, 8.105, 23.717], [2.778, 9.828, 19.954], [4.625, 0.615, 19.642], [2.963, 7.109, 19.779], [6.338, 5.665, 23.664], [1.236, 4.623, 18.099], [6.338, 8.107, 23.722], [2.828, 8.582, 18.265], [6.343, 9.54, 22.194], [8.095, 0.45, 21.71], [1.018, 0.751, 19.595], [8.123, 5.842, 19.539], [6.336, 4.292, 22.191], [2.64, 9.597, 16.293], [9.835, 2.859, 23.718], [2.838, 0.416, 23.659], [8.089, 6.955, 23.293], [2.836, 2.857, 23.716], [4.251, 7.304, 17.506], [9.87, 4.532, 19.927], [1.09, 8.425, 21.895], [9.834, 5.666, 23.661], [2.841, 9.541, 22.192], [9.496, 3.57, 16.253], [6.592, 9.621, 13.631], [0.661, 10.172, 15.986], [10.158, 8.668, 16.092], [0.536, 3.634, 12.91], [6.326, 4.523, 20.069], [7.034, 1.838, 17.091], [4.381, 5.007, 15.258], [6.538, 6.766, 15.982], [7.959, 4.363, 18.084], [5.627, 9.296, 15.506], [4.4, 0.428, 16.234], [1.268, 2.11, 17.999], [8.167, 9.657, 18.075], [8.39, 5.556, 15.89], [5.255, 3.775, 14.314], [4.63, 7.177, 15.335], [9.901, 5.678, 14.391], [4.207, 6.57, 12.639], [6.481, 8.276, 17.627], [1.083, 1.581, 12.617], [7.076, 3.808, 14.939]]}, "notes_on_the_results": {"known_limit": "Where our DFT code holds a lanthanide's 4f shell in the core, it uses pslibrary's PAW files with an added f projector. That projector was set by agreement with VASP, so a repeat in VASP isn't wholly independent. "}, "run_times": ["melt and quench of 2 cells with the learned potential PET-MAD, 64 runs (166 atoms): 2,088 to 6,981 s each on 4 vCPUs (AMD EPYC, Intel Xeon).", "r²SCAN relaxation in our DFT code, 127 runs (166 atoms): 126 to 1,321 s each on 16 vCPUs (AMD EPYC, Intel Xeon).", "HSE06 single point in our DFT code, 4 runs (166 atoms): 553 to 970 s each on 16 vCPUs (AMD EPYC, Intel Xeon)."]}